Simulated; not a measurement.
{"formula": "La6RhIr2Au", "space_group": "R3", "property": "Mössbauer parameters", "of": {"nucleus": "197Au"}, "method": {"name": "r²SCAN", "program": "dft", "known_error": "Those of linear gold(I) were 11 to 38% too small, and those of square-planar gold(III) up to 1.9 mm/s off, most of all where the measured one is near zero."}, "notes": ["Spin–orbit coupling is left out, which can move the gradients at and beside Ir and Au. In our tests it moved some heavy elements' by next to nothing, and Bi's in Bi₂Se₃ by over half.", "The line was fitted to shifts from −1.47 to +2.45 mm/s, so one outside that range may be further off."], "structure": {"cell": {"a": 7.345, "c": 20.221}, "sites": [["La", "9b", -0.0018, 0.3406, 0], ["La", "9b", 0.041, 0.6954, 0.8289], ["Rh", "3a", 0, 0, 0.0722], ["Ir", "3a", 0, 0, 0.2554], ["Ir", "3a", 0, 0, 0.75], ["Au", "3a", 0, 0, 0.568]], "relaxed_in": "r²SCAN", "starting_structure": "a calculated one from the Alexandria database"}, "values": {"sites": {"Au": {"isomer_shift_mm_per_s": null, "quadrupole_splitting_mm_per_s": -0.27, "Vzz_1e21_V_per_m2": -2.58, "asymmetry": 0, "Vzz_axis": "along c"}}}, "ground_state": {"method": "r²SCAN", "program": "dft", "energy_above_hull_meV_per_atom": 60, "magnetic_order": "none"}, "notes_on_the_results": {"notes": ["The parameters are for atoms at rest. Velocities are for the γ ray of 77.3 keV. The splitting has the sign of eQVzz, for the ground level's tabulated quadrupole moment Q of +547 mb (Stone, IAEA, INDC(NDS)-0833, 2021).", "At Au the isomer shift comes out as +8.78 mm/s.", "By Löwdin's projections in the DFT code, Au's d orbitals hold 9.59 electrons, and dxy + dx²−y² − (dxz + dyz)/2 − dz² is −0.01, with z along the axis of Vzz. These counts move charge from anions to cations, so they compare only between sites with like neighbours, and to about 0.03 electron. A positive imbalance makes Vzz more positive, but uneven p orbitals, which aren't counted, often outweigh it.", "The isomer shift is against a source in Pt, from the density at the nucleus by a straight line that is fitted to the measured shifts of 12 sites. It misses those by nearly a fifth of their range, so the shift isn't given as a value."]}, "run_times": {"this_property": ["r²SCAN single point with electric field gradients (10 atoms, 11×11×11 k-mesh): 2.4 min on 16 vCPUs (Intel Xeon).", "r²SCAN single point with electric field gradients on a coarser k-mesh as a check (10 atoms, 9×9×9 k-mesh): 6.5 min on 4 vCPUs (Intel Xeon).", "r²SCAN single point (10 atoms, 324 k-points): 27 s on 16 vCPUs (AMD EPYC).", "Together these used 71 vCPU-minutes."]}}